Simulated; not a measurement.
{"formula": "Hf2InAl", "space_group": "P4/mmm", "property": "Bader charges", "method": {"name": "r²SCAN, with Bader's analysis of the density", "program": "our DFT code", "known_error": "In our tests on over 100 crystals, our DFT code's and VASP's mean charges of an element differed by 0.01 e in the median, and by about 0.3 e at most, in perchlorates, where our DFT code's match a calculation with all the electrons."}, "notes": ["A Bader charge is not an oxidation state: in a salt it's usually smaller, and in an alloy it also counts how the atoms share the space.", "Our own script averages the atoms' charges, and gives any maximum of the density on a bond between two like atoms of a non-metal or metalloid to those atoms.", "Electrons between the atoms, as in an electride, count as an atom's unless the density has a maximum there.", "The values leave out spin–orbit coupling."], "structure": {"cell": {"a": 3.034, "c": 8.667}, "sites": [["Hf", "2g", 0, 0, 0.2702], ["In", "1c", 0.5, 0.5, 0], ["Al", "1d", 0.5, 0.5, 0.5]], "relaxed_in": "r²SCAN", "starting_structure": "a calculated one from the Alexandria database"}, "values": {"mean_charges_e": {"Hf": 0.69, "In": -0.74, "Al": -0.64}, "mean_basin_volumes_Å3": {"Hf": 18.3, "In": 24.3, "Al": 18.9}}, "ground_state": {"method": "r²SCAN", "program": "our DFT code", "energy_above_hull_meV_per_atom": 26, "magnetic_order": "none"}, "run_times": {"this_property": ["Our DFT code, r²SCAN single point with Bader charges (4 atoms, 2,560 k-points): 18 s on 4 vCPUs (AMD EPYC)."]}}